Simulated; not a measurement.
{"material": "amorphous Al₆₆Y₃₄ oxide", "nominal_atomic_percent": {"Al": 26.4, "O": 60.0, "Y": 13.6}, "how_its_cells_were_made": "The learned potential PET-MAD-S 1.6 cooled 6 melts of about 100 atoms (starting temperature 3400 to 4100 K) at 76 to 91 K/ps, with its pressure corrected to DFT's, to 45% of their starting temperature, and then to 300 K in a few ps. VASP, in r²SCAN+rVV10 without spin, then relaxed each glass's atoms and volume at 0 K. Springs kept the hot anions from pairing. So fast a quench leaves more disorder than a real glass has, and the composition may really crystallise or unmix.", "cell": "Number 3 of 6. One cell's values scatter about the glass's.", "atoms_in_the_cell": {"Al": 26, "O": 60, "Y": 14}, "structure": {"method": "A learned potential's quench, last relaxed in r²SCAN+rVV10 by our DFT code.", "cubic_cell_side_angstrom": 10.741, "positions_angstrom": {"Al": [[1.63, 6.27, 10.59], [7.1, 3.9, 1.69], [4.06, 0.06, 7.74], [9.24, 2.15, 0.69], [1.86, 8.89, 8.57], [0.9, 0.87, 9.94], [6.3, 7.21, 3.54], [7.99, 4.94, 8.59], [9.28, 8.2, 7.68], [9.43, 9.66, 5.19], [10.58, 3.28, 2.91], [6.51, 2.43, 7.51], [3.39, 8.29, 3.2], [3.58, 10.57, 4.89], [2.21, 4.65, 4.11], [4.17, 5.48, 1.91], [8.34, 9.05, 2.45], [9.68, 5.04, 0.38], [8.38, 6.46, 5.76], [0.37, 3.8, 8.81], [9.47, 3.3, 6.29], [5.54, 10.63, 2.71], [6.27, 9.82, 5.56], [6.92, 6.49, 0.67], [3.89, 3.79, 6.38], [3.23, 2.78, 9.15]], "O": [[4.38, 1.54, 8.62], [5.05, 1.23, 1.75], [5.39, 9.8, 7.09], [5.51, 7.32, 10.67], [5.77, 5.04, 1.22], [10.37, 0.18, 4.43], [9.18, 8.48, 3.91], [10.24, 1.73, 6.85], [10.42, 7.2, 8.47], [5.29, 0.15, 4.49], [1.48, 2.36, 9.12], [8.2, 5.28, 1.3], [4.56, 6.82, 3.04], [0.65, 4.87, 3.23], [3.37, 8.85, 4.83], [5.02, 6.88, 8.06], [6.52, 3.92, 8.58], [1.81, 7.98, 10.14], [10.1, 6.65, 5.54], [4.67, 5.16, 5.61], [7.82, 7.65, 6.92], [3.41, 4.24, 2.85], [4.45, 9.33, 2.24], [6.0, 8.26, 4.85], [3.95, 3.11, 10.69], [8.59, 9.11, 9.06], [2.44, 3.49, 5.44], [5.66, 10.0, 10.21], [0.08, 4.13, 7.13], [2.6, 0.44, 3.63], [7.16, 1.2, 8.53], [9.76, 3.14, 4.53], [7.55, 2.62, 0.56], [7.54, 6.27, 9.68], [0.59, 10.09, 9.08], [2.29, 7.8, 7.31], [1.36, 5.12, 9.33], [9.92, 1.3, 10.08], [3.21, 6.02, 0.56], [7.29, 10.42, 2.73], [9.46, 4.3, 9.47], [5.23, 2.68, 6.3], [2.12, 6.26, 4.88], [0.01, 6.41, 0.67], [10.27, 3.58, 1.12], [7.78, 2.56, 6.19], [7.89, 10.47, 5.59], [7.03, 3.19, 3.26], [9.73, 9.39, 1.46], [1.78, 0.69, 0.69], [2.96, 0.48, 6.39], [1.75, 8.36, 2.58], [8.3, 4.95, 6.78], [9.59, 1.55, 2.3], [3.27, 9.82, 8.94], [7.35, 6.05, 4.38], [10.07, 9.42, 6.76], [7.22, 7.67, 2.05], [1.23, 2.29, 3.13], [3.53, 4.13, 8.06]], "Y": [[6.53, 4.14, 5.13], [10.29, 8.45, 10.38], [6.42, 8.4, 8.8], [0.68, 10.69, 2.5], [5.83, 1.39, 10.38], [9.13, 0.41, 8.1], [0.93, 6.15, 6.96], [8.26, 1.43, 4.05], [3.1, 2.16, 1.91], [4.1, 7.24, 6.12], [1.17, 1.62, 5.35], [0.3, 6.97, 3.55], [3.96, 8.86, 0.15], [4.86, 5.34, 9.49]]}}, "density": {"method": "The volume that VASP's r²SCAN+rVV10 gave after the learned potential's quench.", "known_error": "It was 4% from the measured density (root mean square) in 45 oxide glasses and dense films.", "g_per_cm3": 3.89}, "thermal_conductivity": {"method": "Calculated by the harmonic theory of Allen and Feldman, in r²SCAN+rVV10 without spin, by our plane-wave PAW DFT code. That relaxed the cell's atoms again at its volume, to 0.003 eV/Å, and found its force constants by perturbation theory, at 500 eV and Γ. They were interpolated to 4×4×4 wavevectors, with the long-ranged forces of the Born charges. A mode's diffusivity sums its couplings to the others by the heat flux, and we gave that sum's delta function a Gaussian's standard deviation of 1.3 meV, which is four spacings of the lower half of the modes. The modes have Bose–Einstein statistics, and the structure is frozen at every temperature. Anharmonicity, the long free paths of sound waves, any electrons' heat and a film's interfaces are left out.", "known_error": "It usually reads low, and it failed its check on films. For about 55 bulk oxide glasses at room temperature, it gave a median 0.8 of the measured value, and 0.65 to 1.1 for eight in ten. About a quarter of those were measured as diffusivities, which we multiplied by our own heat capacities. For 19 oxide and nitride films the median was 0.8 too, but that range was 0.5 to 1.6, and it predicted the changes between one laboratory's films no better than assuming none. In–Zn and In–Ga–Zn oxides read 0.45 to 0.75, and no oxide of Hf or Zr could be checked. Other temperatures are nearly unchecked, and the cold values can be much lower still, as Si₃N₄'s was at 100 K.", "at_300_k_w_per_m_k": 0.998, "along_x_y_and_z_at_300_k_w_per_m_k": [1.06, 0.955, 0.975], "by_temperature_w_per_m_k": {"100 K": 0.451, "150 K": 0.659, "200 K": 0.81, "250 K": 0.919, "300 K": 0.998, "400 K": 1.1, "500 K": 1.16, "600 K": 1.19}}, "dielectric_response": {"method": "Perturbation theory in r²SCAN+rVV10 by our DFT code, on a shifted 2×2×2 mesh, with the ions' part from the harmonic modes at Γ. One soft mode can dominate that part in a cell.", "known_error": "These weren't themselves checked against measurements. In 356 oxide cells both constants were a median 2% above those of a method in VASP, whose static constant erred by about 25% against measured oxides. That one was 1.6 to 1.8 times too high for five of nine films with much La or Zr, and only 0.4 to 0.6 of the four highest measured constants, those of Nb₂O₅, SrTa₂O₆, LaLuO₃ and a bismuth borate.", "electronic_dielectric_constant": 3.17, "static_dielectric_constant": 11.7, "mean_born_charges_e": {"Al": 2.68, "O": -2.01, "Y": 3.62}}, "run_times": ["r²SCAN+rVV10 relaxation, perturbation theory with a field and Allen–Feldman sums in our DFT code (100 atoms): 412 s on 16 vCPUs (AMD EPYC)."]}